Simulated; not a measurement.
{"material": "amorphous Al₅₄Y₃₁Si₁₅ oxide", "family": "amorphous high-κ oxides", "design": {"base": "Al", "second": "Y", "second_percent": 31, "third": "Si", "third_percent": 15, "fourth": null, "fourth_percent": 0, "nitrogen": 0}, "nominal_atomic_percent": {"Al": 20.97, "O": 61.17, "Si": 5.83, "Y": 12.04}, "method": "One cell of this glass, which learned potentials quenched from the melt and DFT then relaxed. One cell's values scatter about the glass's. Springs kept the hot anions from pairing. So fast a quench leaves more disorder than a real glass has, and the composition may really crystallise or unmix. VASP then calculated the cells in r²SCAN+rVV10 at one k-point, without spin. A cell counts as relaxed if no force is over 0.15 eV/Å. A learned potential proposes how the ions follow a strain or a field, and directions in which it slides are pinned. That can leave one cell's modulus a fifth too high. The moduli are Voigt's averages, an upper bound. Neighbours are counted within 1.32 times the cation's usual distance to its three nearest anions, and their means are over the cations. The mean bond length averages each kind of bond's median. The formation energy is from the elements' crystals and molecules, whose runs had their own cutoff and k-meshes, with no correction. The electrons' responses are plain r²SCAN's. The spectrum is of independent electrons on a finer mesh, with the empty bands raised by HSE06's shift. Tauc's line is fitted where α is 30,000 to 200,000 per cm, and no gap is given where it ends well below the cells' lowest transitions. The index is at 633 nm, from ε∞ in a finite field, with that spectrum's dispersion.", "check_against_measurements": {"summary": "Against measurements on dense films and bulk glasses of oxides and oxynitrides, this method's mean error, and its root-mean-square error in a change, were: density 1% low and 5% (45 cases); Young's modulus 18% low and 21% (29 cases); index 1% high and 3% (34 cases); dielectric constant κ 3% low and 37% (76 cases); Tauc gap 13% low and 23% (31 cases, and 1 with no value). Over amorphous materials of all sorts, they were 1% high and 2% for 50 bond lengths, and 1% high and 13% for 53 coordination numbers. No formation energy or thermal conductivity was compared.", "properties": {"density": {"bar": "met", "least_change_taken_as_resolved": "12%"}, "Young's modulus": {"bar": "missed, with an error in a change of 21% (23% among films), against a bar of 11% and 64% for predicting no change", "least_change_taken_as_resolved": "26%"}, "refractive index": {"bar": "missed, with an error in a change of 4.1% among films, against a bar of 3.5% and 19% for predicting no change", "least_change_taken_as_resolved": "7%"}, "dielectric constant κ": {"bar": "missed, with an error in a change of 37% (45% among films), against a bar of 15% and 90% for predicting no change", "least_change_taken_as_resolved": "57%"}, "Tauc gap": {"bar": "missed, with an error in a change of 23%, against a bar of 9% and 39% for predicting no change", "least_change_taken_as_resolved": "26%"}, "mean bond length": {"bar": "missed, with an error in a change of 2.7% among films, against a bar of 2% and 22% for predicting no change", "least_change_taken_as_resolved": "4%"}, "mean coordination number": {"bar": "missed, with an error in a change of 13% (15% among films), against a bar of 10% and 69% for predicting no change", "least_change_taken_as_resolved": "17%"}}}, "atoms_in_the_cell": {"Al": 22, "O": 63, "Si": 6, "Y": 12}, "density_g_per_cm3": 3.703, "youngs_modulus_gpa": 111.788, "mean_coordination": 5.0, "mean_bond_length_angstrom": 1.979, "formation_energy_ev_per_atom": -3.409, "bulk_modulus_gpa": 83.588, "shear_modulus_gpa": 43.766, "failures": [], "structure_from_the_learned_potential": {"cubic_cell_side_angstrom": 10.844, "positions_angstrom": {"Al": [[6.433, 10.204, 9.568], [5.539, 7.102, 10.334], [0.361, 3.628, 6.989], [3.774, 1.924, 4.814], [9.166, 10.838, 10.562], [2.857, 5.774, 8.813], [7.544, 5.4, 0.248], [0.262, 10.456, 8.226], [6.657, 1.741, 7.862], [0.936, 2.122, 3.479], [2.72, 1.283, 7.648], [7.522, 5.616, 6.162], [9.923, 2.887, 1.275], [0.341, 7.251, 7.716], [9.791, 4.224, 4.132], [1.884, 3.918, 0.25], [8.415, 6.096, 8.59], [9.473, 1.499, 5.894], [10.599, 4.793, 9.726], [8.556, 3.297, 8.554], [5.027, 4.232, 1.179], [6.973, 2.159, 0.331]], "O": [[3.182, 4.521, 1.227], [7.885, 4.778, 4.623], [6.209, 0.023, 7.89], [8.004, 4.678, 7.569], [3.744, 4.922, 7.559], [2.001, 10.562, 8.158], [7.214, 9.584, 5.571], [1.884, 8.881, 0.053], [5.209, 4.213, 2.965], [0.062, 0.953, 4.434], [8.773, 4.659, 10.003], [10.539, 8.808, 8.21], [3.916, 3.647, 5.303], [10.339, 3.486, 8.521], [0.629, 7.092, 1.633], [8.361, 1.907, 7.329], [3.163, 7.84, 2.14], [0.328, 7.755, 5.915], [5.612, 6.042, 0.921], [4.421, 8.658, 7.172], [10.187, 6.334, 8.883], [0.125, 4.051, 0.511], [3.945, 1.498, 8.924], [10.19, 0.017, 6.734], [7.729, 7.55, 3.979], [9.637, 9.914, 1.13], [5.711, 5.476, 6.128], [6.978, 1.674, 2.151], [7.104, 6.54, 9.719], [5.68, 2.87, 6.932], [3.604, 0.206, 0.467], [9.485, 9.381, 4.053], [2.111, 7.169, 7.98], [8.22, 1.277, 4.7], [0.739, 3.846, 3.604], [2.086, 6.103, 4.757], [8.171, 9.912, 9.422], [5.431, 8.846, 10.043], [6.825, 3.914, 0.81], [1.635, 4.886, 9.631], [4.598, 6.912, 4.058], [4.835, 9.465, 3.526], [7.336, 9.906, 2.835], [1.679, 2.553, 7.162], [2.221, 2.233, 10.755], [10.072, 3.207, 5.676], [3.459, 0.811, 6.118], [0.224, 1.643, 1.901], [3.993, 6.729, 9.668], [2.679, 2.09, 3.48], [9.096, 3.255, 2.788], [7.125, 2.524, 9.372], [8.119, 7.098, 7.074], [1.218, 9.545, 2.515], [5.253, 1.225, 4.221], [4.848, 2.558, 0.419], [8.219, 6.324, 1.561], [0.479, 5.398, 6.662], [6.422, 0.438, 0.056], [10.234, 5.979, 4.205], [10.695, 0.338, 9.756], [2.82, 8.709, 4.81], [8.861, 1.706, 0.408]], "Si": [[3.742, 1.631, 10.519], [1.7, 8.265, 1.548], [7.832, 9.132, 4.162], [0.564, 6.265, 5.258], [3.794, 8.253, 3.572], [4.808, 4.163, 6.583]], "Y": [[8.506, 9.289, 7.344], [0.743, 9.734, 4.785], [5.447, 0.158, 2.094], [3.322, 8.888, 9.114], [9.563, 7.82, 2.236], [6.85, 2.783, 3.95], [1.272, 0.156, 0.63], [6.505, 6.072, 3.061], [3.71, 6.947, 6.164], [5.082, 10.196, 5.809], [9.017, 0.606, 2.774], [2.896, 4.552, 3.433]]}}, "structure_relaxed_by_dft": {"cubic_cell_side_angstrom": 10.835, "positions_angstrom": {"Al": [[6.422, 10.196, 9.558], [5.531, 7.099, 10.324], [0.361, 3.632, 6.985], [3.765, 1.922, 4.81], [9.148, 0.002, 10.548], [2.854, 5.765, 8.802], [7.533, 5.403, 0.256], [0.267, 10.459, 8.222], [6.656, 1.739, 7.854], [0.936, 2.123, 3.47], [2.719, 1.288, 7.644], [7.527, 5.621, 6.147], [9.91, 2.883, 1.279], [0.342, 7.246, 7.714], [9.781, 4.224, 4.128], [1.876, 3.92, 0.249], [8.407, 6.086, 8.588], [9.47, 1.498, 5.883], [10.586, 4.795, 9.722], [8.546, 3.297, 8.547], [5.025, 4.228, 1.178], [6.958, 2.164, 0.332]], "O": [[3.182, 4.52, 1.221], [7.892, 4.76, 4.62], [6.186, 0.03, 7.89], [7.994, 4.675, 7.557], [3.757, 4.909, 7.563], [2.006, 10.566, 8.177], [7.213, 9.581, 5.579], [1.885, 8.877, 0.04], [5.203, 4.195, 2.965], [0.052, 0.959, 4.427], [8.757, 4.664, 9.991], [10.545, 8.808, 8.207], [3.912, 3.643, 5.296], [10.328, 3.491, 8.514], [0.625, 7.075, 1.613], [8.361, 1.904, 7.326], [3.161, 7.822, 2.131], [0.323, 7.757, 5.915], [5.611, 6.037, 0.917], [4.419, 8.656, 7.16], [10.176, 6.338, 8.885], [0.117, 4.044, 0.507], [3.946, 1.51, 8.913], [10.196, 0.027, 6.728], [7.704, 7.515, 4.035], [9.632, 9.912, 1.123], [5.717, 5.467, 6.108], [6.968, 1.66, 2.15], [7.097, 6.54, 9.713], [5.687, 2.859, 6.908], [3.608, 0.211, 0.476], [9.478, 9.362, 4.056], [2.112, 7.162, 7.971], [8.206, 1.26, 4.701], [0.738, 3.849, 3.592], [2.083, 6.094, 4.759], [8.162, 9.91, 9.403], [5.422, 8.842, 10.044], [6.83, 3.914, 0.824], [1.627, 4.885, 9.62], [4.592, 6.894, 4.051], [4.827, 9.454, 3.53], [7.33, 9.864, 2.83], [1.678, 2.557, 7.156], [2.222, 2.238, 10.747], [10.068, 3.209, 5.673], [3.438, 0.804, 6.109], [0.227, 1.643, 1.895], [3.992, 6.721, 9.652], [2.677, 2.08, 3.473], [9.088, 3.243, 2.792], [7.112, 2.534, 9.363], [8.122, 7.093, 7.073], [1.21, 9.526, 2.506], [5.248, 1.218, 4.23], [4.858, 2.57, 0.403], [8.211, 6.334, 1.566], [0.472, 5.403, 6.668], [6.418, 0.439, 0.053], [10.218, 5.979, 4.204], [10.677, 0.347, 9.745], [2.805, 8.69, 4.8], [8.848, 1.71, 0.407]], "Si": [[3.742, 1.634, 10.512], [1.701, 8.25, 1.533], [7.824, 9.103, 4.172], [0.559, 6.266, 5.257], [3.789, 8.237, 3.567], [4.813, 4.157, 6.571]], "Y": [[8.519, 9.277, 7.331], [0.752, 9.735, 4.784], [5.443, 0.143, 2.093], [3.317, 8.882, 9.098], [9.565, 7.827, 2.222], [6.841, 2.772, 3.953], [1.262, 0.152, 0.62], [6.507, 6.05, 3.07], [3.72, 6.938, 6.16], [5.088, 10.2, 5.797], [9.002, 0.596, 2.772], [2.899, 4.557, 3.428]]}}, "run_times": ["melt and quench on the learned potential PET-MAD-S 1.6 (with VASP's single points, to correct its pressure), 6 runs (98 to 103 atoms): 5,229 to 5,602 s each on 4 vCPUs (AMD EPYC).", "r²SCAN+rVV10 relaxation in VASP, 6 runs (98 to 103 atoms): 229 to 615 s each on 16 vCPUs (AMD EPYC, Intel Xeon).", "r²SCAN response to a field in VASP, 4 runs (98 to 103 atoms): 617 to 1,925 s each on 16 vCPUs (AMD EPYC, Intel Xeon).", "r²SCAN+rVV10 force constants in VASP, 4 runs (98 to 103 atoms): 399 to 804 s each on 16 vCPUs (AMD EPYC).", "r²SCAN+rVV10 elastic constants in VASP, 6 runs (98 to 103 atoms): 697 to 1,077 s each on 16 vCPUs (AMD EPYC, Intel Xeon).", "HSE06 levels in VASP, 4 runs (98 to 103 atoms): 125 to 216 s each on 16 vCPUs (AMD EPYC, Intel Xeon).", "r²SCAN optical spectrum in VASP, 4 runs (98 to 103 atoms): 670 to 828 s each on 16 vCPUs (AMD EPYC)."]}